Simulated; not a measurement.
{"material": "Lu5Si3C", "space_group": "P6_3/mcm (193)", "method": "Plane-wave PAW DFT in our DFT code, on a perfect, fully ordered crystal, which may really be disordered, or stable only at another pressure or temperature. The main method, r²SCAN, relaxed it at 0 K within its space group, and searched its primitive cell for a lower electronic or magnetic state. Its Fermi surface is in r²SCAN, PBEsol, LAK (the meta-GGA of Lebeda, Aschebrock and Kümmel), HSE06 and r²SCAN with spin–orbit coupling, all from that structure and any moments, with no further search. Spin–orbit coupling is left out unless it's named. The interpolated bands were cut into sheets at a row of energies, for a thermal mean at 295 K, and Chambers's formula was summed over the electrons' semiclassical orbits on them, without magnetic breakdown. Except in any section on phonons, the scattering isn't calculated. Every state is assumed to have either the same mean free path λ or the same relaxation time, whose size then cancels from the weak-field Hall coefficient. In r²SCAN, PBEsol, LAK, HSE06 and r²SCAN with spin–orbit coupling the sheets are the program's coarser ones, since the run with the usual ones failed. The Hall tensors for assumed scattering in r²SCAN, PBEsol, LAK, HSE06 and r²SCAN with spin–orbit coupling, at 295 K, and any bands' parts of them, come instead from further runs, in which our own code summed the weak-field limit of Chambers's formula over the sheets' triangles, with no orbits. Those sheets were cut at the usual accuracy, though in PBEsol, HSE06 and r²SCAN with spin–orbit coupling without the program's optional refinement.", "definitions": "The Hall tensor R is that of E = (R B) × J, and is negative for electrons. Its mean is a third of its trace. The Hall density is 1/|eR|, from that mean, and counts the carriers only for a single round pocket. ρλ is the resistivity times an equal path, and its mean is that of the mean conductivity. The Hall mobility is the size of the mean R over the mean resistivity, so in an anisotropic metal it mixes directions. It's left out where the anisotropy is extreme, or puts it above the mobility for every choice of axes. The ballistic conductance is per area of the named plane. x lies along a, y in the plane of a and b, and z at right angles to both.", "tests": "Our tests, as shares of a Hall tensor's largest component (or of 0.5e-10 m³/C, if that is more), for assumed scattering: in the main method, finer meshes and sheets moved about 4,000 metals' tensors at 0 K by a median 0.3%, about one in 100 by over 10%, and the worst by 56%. Our own sum over the triangles stands in for the orbits where the usual sheets failed, where ρλ differs over tenfold between directions, or where the tensors at 0 and 295 K lie very far apart. In PBEsol, VASP with BoltzTraP2 repeated 131 cells of up to 8 atoms within a median 2.5% for equal paths and 5% for equal times, though a tenth were over about 20% off, and the worst 73%. The finer settings moved the mean transverse magnetoresistance at 100 T nm by a median 0.3% of itself and up to 20%, where it's over 0.001%. HSE06's k-mesh is twice as coarse as the others', and neither it nor the phonons' meshes were tested.", "lab_check": "Our Hall coefficients missed their lab check, which was fixed beforehand for equal paths. In 15 nonmagnetic compounds at room temperature, two of them silicides and none an aluminide, the main method's differed from the measured ones by a median 59%, with one sign wrong, and 5 of 14 elements' signs were wrong too. For equal times the compounds' differed by 57%, with no sign wrong. With the phonons' own scattering they differed by 39%, with no sign wrong, in the 14 that gave a value. Most of the measurements are of films or were read off figures, and three doubtful ones were left out. Other studies of three of our worst misses, which we looked for only afterwards, differ from those used by up to tenfold and lie nearer to ours, so these figures may overstate our errors up to twofold.", "doubts": ["Some of these results are doubtful; see the notes after them."], "with_the_phonons'_scattering": "Its phonons weren't calculated, so its stability is unchecked too.", "Hall_coefficient_at_295_K_for_assumed_scattering_1e-10_m3_C": {"r²SCAN": {"equal_mean_free_paths": {"field along a": 11.0, "field along c": -4.71, "mean": 5.79}, "equal_relaxation_times": {"field along a": 11.0, "field along c": 3.84, "mean": 8.6}}, "PBEsol": {"equal_mean_free_paths": {"field along a": 8.07, "field along c": -8.05, "mean": 2.69}, "equal_relaxation_times": {"field along a": 5.39, "field along c": -9.05, "mean": 0.577}}, "LAK": {"equal_mean_free_paths": {"field along a": 12.7, "field along c": -6.53, "mean": 6.3}, "equal_relaxation_times": {"field along a": 13.3, "field along c": 4.19, "mean": 10.3}}, "HSE06": {"equal_mean_free_paths": {"field along a": 13.0, "field along c": -11.7, "mean": 4.8}, "equal_relaxation_times": {"field along a": 14.2, "field along c": -3.06, "mean": 8.45}}, "r²SCAN with spin–orbit coupling": {"equal_mean_free_paths": {"field along a": 11.2, "field along c": -6.77, "mean": 5.18}, "equal_relaxation_times": {"field along a": 10.5, "field along c": -2.56, "mean": 6.16}}}, "its_mean_for_equal_paths": {"sign": "All 5 methods with a value have it positive, though they share that assumption.", "range_across_methods_1e-10_m3_C": 3.61, "as_percent_of_their_mean_size": 73.0}, "from_that_mean": {"r²SCAN": {"sign": "as of holes", "Hall_density_1e22_per_cm3": 1.08, "Hall_density_per_atom": 0.216, "Hall_mobility_for_each_nm_of_path_cm2_V_s": 2.18}, "PBEsol": {"sign": "as of holes", "Hall_density_1e22_per_cm3": 2.32, "Hall_density_per_atom": 0.464, "Hall_mobility_for_each_nm_of_path_cm2_V_s": 1.08}, "LAK": {"sign": "as of holes", "Hall_density_1e22_per_cm3": 0.991, "Hall_density_per_atom": 0.198, "Hall_mobility_for_each_nm_of_path_cm2_V_s": 2.23}, "HSE06": {"sign": "as of holes", "Hall_density_1e22_per_cm3": 1.3, "Hall_density_per_atom": 0.261, "Hall_mobility_for_each_nm_of_path_cm2_V_s": 1.67}, "r²SCAN with spin–orbit coupling": {"sign": "as of holes", "Hall_density_1e22_per_cm3": 1.2, "Hall_density_per_atom": 0.241, "Hall_mobility_for_each_nm_of_path_cm2_V_s": 1.89}}, "by_band_in_r²SCAN_for_equal_paths": {"about": "The bands near the Fermi level, upwards in energy, but for those with next to no part. Two that a screw axis sticks together on a face of the zone count as one.", "bands": [{"percent_of_the_conductivity": 12.4, "part_of_the_mean_Hall_coefficient_1e-10_m3_C": 5.55}, {"percent_of_the_conductivity": 87.5, "part_of_the_mean_Hall_coefficient_1e-10_m3_C": 0.521}, {"percent_of_the_conductivity": 0.1, "part_of_the_mean_Hall_coefficient_1e-10_m3_C": -0.273}, {"percent_of_the_conductivity": 0.0, "part_of_the_mean_Hall_coefficient_1e-10_m3_C": -0.013}]}, "magnetoresistance": {"about": "The rise of the resistivity in a field, in % and to no finer than 0.001, for equal paths. It depends only on the field times the path. A mean is over fields and currents along x, y and z. These values have no lab check.", "transverse_mean": {"r²SCAN": {"100 T nm": 2.2, "1000 T nm": 44.0}, "PBEsol": {"100 T nm": 2.4, "1000 T nm": 42.0}, "LAK": {"100 T nm": 2.5, "1000 T nm": 50.0}, "HSE06": {"100 T nm": 2.9, "1000 T nm": 63.0}, "r²SCAN with spin–orbit coupling": {"100 T nm": 2.6, "1000 T nm": 51.0}}, "longitudinal_mean": {"r²SCAN": {"100 T nm": 1.1, "1000 T nm": 17.0}, "PBEsol": {"100 T nm": 1.0, "1000 T nm": 15.0}, "LAK": {"100 T nm": 1.3, "1000 T nm": 20.0}, "HSE06": {"100 T nm": 1.5, "1000 T nm": 23.0}, "r²SCAN with spin–orbit coupling": {"100 T nm": 0.98, "1000 T nm": 15.0}}, "in_r²SCAN_at_100_T_nm": {"field along x": {"current along x": 1.6, "current along y": 3.1, "current along z": 2.1}, "field along y": {"current along x": 3.1, "current along y": 1.5, "current along z": 2.1}, "field along z": {"current along x": 1.5, "current along y": 1.5, "current along z": 0.32}}}, "Fermi_surface": {"r²SCAN": {"rho_lambda_1e-16_ohm_m2": {"along a": 46.1, "along c": 14.4, "mean": 26.6}, "mean_speed_1e5_m_s": 2.93, "ballistic_conductance_1e15_S_m2": {"(0001)": 0.407, "(10-10)": 0.192, "(11-20)": 0.192, "(10-11)": 0.341}}, "PBEsol": {"rho_lambda_1e-16_ohm_m2": {"along a": 41.2, "along c": 13.9, "mean": 24.9}, "mean_speed_1e5_m_s": 2.88, "ballistic_conductance_1e15_S_m2": {"(0001)": 0.422, "(10-10)": 0.21, "(11-20)": 0.21, "(10-11)": 0.36}}, "LAK": {"rho_lambda_1e-16_ohm_m2": {"along a": 52.2, "along c": 14.8, "mean": 28.3}, "mean_speed_1e5_m_s": 3.02, "ballistic_conductance_1e15_S_m2": {"(0001)": 0.395, "(10-10)": 0.175, "(11-20)": 0.174, "(10-11)": 0.324}}, "HSE06": {"rho_lambda_1e-16_ohm_m2": {"along a": 53.7, "along c": 14.9, "mean": 28.8}, "mean_speed_1e5_m_s": 3.28, "ballistic_conductance_1e15_S_m2": {"(0001)": 0.391, "(10-10)": 0.171, "(11-20)": 0.17, "(10-11)": 0.321}}, "r²SCAN with spin–orbit coupling": {"rho_lambda_1e-16_ohm_m2": {"along a": 46.6, "along c": 15.0, "mean": 27.4}, "mean_speed_1e5_m_s": 2.87, "ballistic_conductance_1e15_S_m2": {"(0001)": 0.392, "(10-10)": 0.189, "(11-20)": 0.188, "(10-11)": 0.33}}}, "at_0_K": {"Hall_coefficient_1e-10_m3_C": {"r²SCAN": {"equal_mean_free_paths": {"field along a": 12.7, "field along c": -1.63, "mean": 7.92}, "equal_relaxation_times": {"field along a": 11.7, "field along c": 8.28, "mean": 10.6}}}, "largest_change_of_a_component_with_finer_meshes_and_sheets_in_r²SCAN": {"equal_mean_free_paths": {"1e-10_m3_C": 0.08, "percent_of_the_largest_component": 0.6}, "equal_relaxation_times": {"1e-10_m3_C": 0.031, "percent_of_the_largest_component": 0.3}}}, "copper_calculated_likewise": {"Hall_coefficient_at_295_K_1e-10_m3_C": {"with_the_phonons'_scattering": {"r²SCAN": -0.399, "PBEsol": -0.389, "RPBE": -0.477}, "equal_mean_free_paths": {"r²SCAN": -0.357, "PBEsol": -0.358, "LAK": -0.35, "HSE06": -0.375}, "equal_relaxation_times": {"r²SCAN": -0.452, "PBEsol": -0.453, "LAK": -0.444, "HSE06": -0.472}}, "transverse_magnetoresistance_at_100_T_nm_percent": {"r²SCAN": 0.027, "PBEsol": 0.027, "LAK": 0.027, "HSE06": 0.028}}, "structure_in_r²SCAN": {"conventional_cell": {"lengths_A": [8.1922, 8.1922, 6.2037], "angles_deg": [90.0, 90.0, 120.0]}, "primitive_vectors_A": [[8.1922, 0.0, 0.0], [-4.0961, 7.0946, 0.0], [0.0, 0.0, 6.2037]], "fractional_sites": [["Lu", 0.3333, 0.6667, 0.0], ["Lu", 0.6667, 0.3333, 0.5], ["Lu", 0.6667, 0.3333, 0.0], ["Lu", 0.3333, 0.6667, 0.5], ["Lu", 0.2225, 0.0, 0.25], ["Lu", 0.0, 0.2225, 0.25], ["Lu", 0.7775, 0.7775, 0.25], ["Lu", 0.7775, 0.0, 0.75], ["Lu", 0.0, 0.7775, 0.75], ["Lu", 0.2225, 0.2225, 0.75], ["Si", 0.591, 0.0, 0.25], ["Si", 0.0, 0.591, 0.25], ["Si", 0.409, 0.409, 0.25], ["Si", 0.409, 0.0, 0.75], ["Si", 0.0, 0.409, 0.75], ["Si", 0.591, 0.591, 0.75], ["C", 0.0, 0.0, 0.0], ["C", 0.0, 0.0, 0.5]]}, "notes_on_the_results": {"doubts": ["In HSE06 the program warned of a possible lower state, with a gap or unpaired spins, though true metals can get that warning too. None was searched for.", "For a field along at least one axis, the Hall coefficient's sign depends on the scattering.", "In r²SCAN its ρλ differs 3.2-fold between directions, so a polycrystal's Hall coefficient can lie far from this mean."]}, "run_times": ["r²SCAN relaxation of the crystal, with a search for lower electronic states, in our DFT code (18 atoms): 156 s on 32 vCPUs (Intel Xeon).", "r²SCAN Fermi sheets at 295 K, with their orbits in a magnetic field, in our DFT code, in which at least one calculation stopped for want of memory: 305 s on 16 vCPUs (Intel Xeon).", "r²SCAN Fermi sheets at 295 K, with their orbits in a magnetic field, in our DFT code (18 atoms): 109 s on 16 vCPUs (AMD EPYC).", "r²SCAN Fermi sheets at 0 K, with their orbits in a magnetic field, in our DFT code, 2 runs (18 atoms): 71 to 75 s each on 16 vCPUs (AMD EPYC, Intel Xeon).", "PBEsol Fermi sheets at 295 K, with their orbits in a magnetic field, in our DFT code, in which at least one calculation stopped for want of memory: 323 s on 16 vCPUs (Intel Xeon).", "PBEsol Fermi sheets at 295 K, with their orbits in a magnetic field, in our DFT code (18 atoms): 395 s on 16 vCPUs (Intel Xeon).", "LAK Fermi sheets at 295 K, with their orbits in a magnetic field, in our DFT code, in which at least one calculation stopped for want of memory: 148 s on 16 vCPUs (AMD EPYC).", "LAK Fermi sheets at 295 K, with their orbits in a magnetic field, in our DFT code (18 atoms): 57 s on 16 vCPUs (AMD EPYC).", "HSE06 Fermi sheets at 295 K, with their orbits in a magnetic field, in our DFT code, in which at least one calculation stopped for want of memory: 303 s on 16 vCPUs (AMD EPYC).", "HSE06 Fermi sheets at 295 K, with their orbits in a magnetic field, in our DFT code (18 atoms): 114 s on 16 vCPUs (Intel Xeon).", "r²SCAN with spin–orbit coupling Fermi sheets at 295 K, with their orbits in a magnetic field, in our DFT code, in which at least one calculation stopped for want of memory: 951 s on 16 vCPUs (AMD EPYC).", "r²SCAN with spin–orbit coupling Fermi sheets at 295 K, with their orbits in a magnetic field, in our DFT code (18 atoms): 200 s on 16 vCPUs (AMD EPYC).", "r²SCAN Fermi sheets at 295 K, for the sum over their triangles, in our DFT code (18 atoms): 449 s on 16 vCPUs (Intel Xeon).", "PBEsol Fermi sheets at 295 K, for the sum over their triangles, in our DFT code (18 atoms): 102 s on 16 vCPUs (AMD EPYC).", "LAK Fermi sheets at 295 K, for the sum over their triangles, in our DFT code, 2 runs (18 atoms): 143 to 232 s each on 16 vCPUs (AMD EPYC, Intel Xeon).", "HSE06 Fermi sheets at 295 K, for the sum over their triangles, in our DFT code (18 atoms): 451 s on 16 vCPUs (Intel Xeon).", "r²SCAN with spin–orbit coupling Fermi sheets at 295 K, for the sum over their triangles, in our DFT code, in which at least one calculation stopped for want of memory: 196 s on 16 vCPUs (AMD EPYC).", "r²SCAN with spin–orbit coupling Fermi sheets at 295 K, for the sum over their triangles, in our DFT code (18 atoms): 155 s on 32 vCPUs (Intel Xeon)."]}